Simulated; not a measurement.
{"property": "XPS core-level shifts at a defect", "host": "Hf₀.₅Zr₀.₅O₂ in hafnia's polar orthorhombic form, with Hf and Zr in alternate (001) planes", "formula": "HfZrO4", "space_group": "Pc", "defect": "C on a site of O next to La on a site of Hf", "symbol": "C_O–La_Hf(-1)", "charge": -1, "series": ["Core-level shifts of C in Hf₀.₅Zr₀.₅O₂ in hafnia's polar orthorhombic form, with Hf and Zr in alternate (001) planes", "Core-level shifts of the host's atoms around a guest on a site of O next to La on a site of Hf in Hf₀.₅Zr₀.₅O₂ in hafnia's polar orthorhombic form, with Hf and Zr in alternate (001) planes"], "method": "Every value is calculated by DFT, and not measured, in the plane-wave PAW program VASP 6.6.1. The cell has 144 sites, on a lattice from r²SCAN in our DFT code, with one mean-value k-point, a cutoff of 410 eV and the PAW files C, Hf_sv_GW, La, O and Zr_sv. The start is the lowest state of this charge in an earlier search of many sites, shapes and spins, in r²SCAN and HSE06. Its relaxation is in the meta-GGA r²SCAN, as a closed shell. That state's bonds, charges and core levels are used to choose at most three atoms, within 5.5 Å of the defect. On that structure, r²SCAN, the screened hybrid HSE06 and the GGA PBEsol give each one's binding energy as the difference of two total energies (ΔSCF), without and with a whole core hole. Its electron leaves the cell, the valence electrons relax, and the atoms and the other core electrons are held. The hole has no spin, and there is no spin–orbit coupling. Such an energy holds a constant of the PAW file, so only its shift is given, from a reference in the same supercell. Our own code aligns each cell with the perfect one by its far atoms' core levels, and takes out the potential of a charged defect's images, as Kumagai and Oba's point charges (Phys. Rev. B 89, 195205) in the crystal's calculated static permittivity. Bader charges are from critic2, with the smooth valence density summed in the whole density's basins, so they can differ from all-electron ones. The warm-ups start from neutral atoms' density, which in a charged cell draws a harmless warning from VASP's mixer (BRMIX).", "definitions": "A positive shift is to a higher binding energy. It's that between two peaks of one sample, with one Fermi level, in the limit of few defects. A defect that moves the Fermi level also moves all the peaks together, which isn't counted. A charged defect's own potential is counted, with no screening by free carriers or by a nearby defect of the other sign. The initial-state part is from the Kohn–Sham core level in the ground state, and the screening part is the rest, which is negative where the electrons screen the hole better than at the reference. The final state is the one that an SCF with a closed shell reached, and there are no satellites, widths or intensities. Few atoms lie beside a dilute defect, so a shift doesn't show that its peak could be seen. A small v is a vacancy.", "lab_check": "This method missed its lab check, whose mark was a mean miss of 25%. On 36 shifts of a host's atom with one or two known bonds changed, r²SCAN's mean miss was 0.63 eV, or 56% of the measured shifts' mean size (59% in HSE06 and 52% in PBEsol). Of the 34 that were measured at 0.3 eV or more, it gave 33 the right sign and 1 almost no shift, but it gave the smaller shift of Si–H in silicon the wrong sign. All are lines of O, C, Si, Ge or As, so no metal's line was checked, and none was measured at a lone defect in a bulk crystal. They are of the same bond at a surface, at an interface or in a film, where its strain, screening and charge differ. Our shift was too large in 13 of the 14 where our defect was charged (mostly O–H), and too small in 15 of the 22 where it was neutral. On 6 shifts between two forms of a guest, mostly in heavily doped or implanted samples, r²SCAN's mean miss was 2.55 eV (89%), with every sign right. Most of that miss is from two shifts in SiO₂ between forms of opposite charge, which it made about 2.5 times too large.", "known_error": "In our tests in r²SCAN, a cell about twice as large moved 35 shifts at 16 charged defects by a mean 0.02 eV (1.5% of their mean size) and at most 0.08, and 12 shifts at 6 neutral ones by a mean 0.04 eV (6%) and at most 0.15, at a deep defect in silicon. A cutoff of 600 eV with harder PAW files for the light elements moved 20 shifts by a mean 0.01 eV (0.7%). Like atoms' core levels in the perfect cells differ by up to 0.04 eV, and mostly by under 0.01, so a shift of under 0.1 eV means little. Searching 61 defects again, with three times the random moves, found a lower state at 7 of their 183 stable charges (4%).", "notes": ["La's own line isn't given, as charge that falls into its 4f shell splits that line.", "In our tests on a few gas molecules, this PAW file for Hf, with its frozen core, made Hf 4f shifts from the HfO₂ molecule's line about 0.3 eV (19%) larger than all-electron ΔSCF's in PySCF."], "lines": [{"line": "C 1s", "atom": "C1", "which": "the defect's own C", "neighbours_in_r²SCAN": "1 O at 1.55 Å, 2 Zr at 2.12 to 2.36 Å, 1 Hf at 2.13 Å and 1 La at 2.47 Å", "Bader_charge_in_r²SCAN_e": -0.96, "against": "the line of C_O(-2) in the same crystal", "shift_eV": {"r²SCAN": 2.59, "HSE06": 2.65, "PBEsol": 2.48}, "agreement_between_methods": "The three methods agree on the sign. They span 0.17 eV, or 7% of their mean size.", "parts_in_r²SCAN_eV": {"initial_state": 2.35, "screening": 0.24}, "alignment_and_images_included_in_r²SCAN_eV": 0.23, "reference_sites_in_r²SCAN": [{"neighbours": "2 Hf at 2.09 to 2.15 Å, 2 Zr at 2.10 to 2.13 Å and 3 O at 2.63 to 2.64 Å", "Bader_charge_e": -1.77}]}, {"line": "Hf 4f", "atom": "Hf5", "which": "the Hf whose bonds the defect changes most, or one of several such, which is on or near a site of its own, 2.1 Å from the nearest part of the defect", "neighbours_in_r²SCAN": "6 O at 2.02 to 2.26 Å and 1 C at 2.13 Å", "Bader_charge_in_r²SCAN_e": 2.5, "against": "the line of Hf in the perfect crystal", "shift_eV": {"r²SCAN": -0.98, "HSE06": -1.01, "PBEsol": -0.89}, "agreement_between_methods": "The three methods agree on the sign. They span 0.12 eV, or 12% of their mean size.", "parts_in_r²SCAN_eV": {"initial_state": -0.74, "screening": -0.24}, "alignment_and_images_included_in_r²SCAN_eV": -0.04, "reference_sites_in_r²SCAN": [{"neighbours": "7 O at 2.04 to 2.25 Å", "Bader_charge_e": 2.66}]}, {"line": "O 1s", "atom": "O6", "which": "the O whose bonds the defect changes most, or one of several such, which is on or near a site of its own, 2.3 Å from the nearest part of the defect", "neighbours_in_r²SCAN": "1 Zr at 2.02 Å, 1 Hf at 2.05 Å and 1 La at 2.29 Å", "Bader_charge_in_r²SCAN_e": -1.31, "against": "the line of O on the same kind of site in the perfect crystal", "shift_eV": {"r²SCAN": -0.46, "HSE06": -0.48, "PBEsol": -0.43}, "shift_from_the_mean_line_of_all_its_sites_eV": {"r²SCAN": -0.68, "HSE06": -0.72, "PBEsol": -0.66}, "agreement_between_methods": "The three methods agree on the sign. They span 0.05 eV, or 11% of their mean size.", "parts_in_r²SCAN_eV": {"initial_state": -0.44, "screening": -0.02}, "alignment_and_images_included_in_r²SCAN_eV": -0.03, "reference_sites_in_r²SCAN": [{"share": 0.25, "neighbours": "2 Hf at 2.12 to 2.24 Å and 2 Zr at 2.15 to 2.26 Å", "Bader_charge_e": -1.34, "shift_from_the_mean_eV": 0.21}, {"share": 0.25, "neighbours": "2 Hf at 2.13 to 2.25 Å and 2 Zr at 2.13 to 2.26 Å", "Bader_charge_e": -1.34, "shift_from_the_mean_eV": 0.23}, {"is_this_atom's": true, "share": 0.25, "neighbours": "2 Hf at 2.04 to 2.13 Å and 1 Zr at 2.17 Å", "Bader_charge_e": -1.32, "shift_from_the_mean_eV": -0.22}, {"share": 0.25, "neighbours": "2 Zr at 2.04 to 2.16 Å and 1 Hf at 2.13 Å", "Bader_charge_e": -1.32, "shift_from_the_mean_eV": -0.22}]}], "structure_in_r²SCAN": {"shape": "One C lies 0.72 Å from a 4-fold site of O, with 1 O at 1.55 Å, 2 Zr at 2.12 to 2.36 Å, 1 Hf at 2.13 Å and 1 La at 2.47 Å. One La lies on a 7-fold site of Hf, with 7 O at 2.29 to 2.82 Å and 1 C at 2.47 Å. Those two atoms are 2.47 Å apart. The site of O that holds C is of kind 1 of 4, which has 2 Hf at 2.12 to 2.24 Å and 2 Zr at 2.15 to 2.26 Å in the perfect crystal.", "largest_force_eV_per_Å": 0.03, "triplet_above_the_closed_shell_at_this_structure_and_k_point_eV": 2.34, "nearest_and_most_shifted_atoms": {"columns": "atom, x, y and z (Å from the defect's middle), Bader charge (e), and initial-state shift (eV; C 1s, Hf 4f, O 1s and Zr 3d) from its own site in the perfect crystal, or for one of the defect's own atoms from its reference", "rows": ["C1 -0.690 -0.806 0.630 -0.96 +2.35", "La2 0.690 0.806 -0.630 +2.10 –", "O3 -1.258 -2.176 1.095 -1.21 +1.45", "Zr4 0.789 -1.620 1.920 +2.49 -1.00", "Hf5 -1.883 -1.520 -0.979 +2.50 -0.74", "O6 -0.080 2.696 -1.668 -1.31 -0.44", "Zr7 -2.101 0.751 1.712 +2.56 -0.40", "O8 1.484 1.859 1.346 -1.30 -0.32", "O9 -0.832 -0.256 -2.198 -1.33 -0.16", "O10 2.285 -0.562 0.602 -1.33 -0.36", "O11 2.013 -0.642 -2.112 -1.35 -0.43", "O12 2.646 1.949 -1.632 -1.31 -0.33", "O13 -0.664 -0.097 3.119 -1.33 -0.38", "O14 -3.264 -0.555 0.385 -1.33 -0.17", "O15 -1.116 2.370 0.860 -1.36 +0.09", "O16 -0.090 -2.623 -1.645 -1.32 -0.24", "Zr17 -2.104 -4.120 1.726 +2.66 +0.39"]}, "references": {"C_O(-2)": "One C lies on a 4-fold site of O, with 2 Hf at 2.09 to 2.15 Å, 2 Zr at 2.10 to 2.13 Å and 3 O at 2.63 to 2.64 Å. The site of O that holds C is of kind 1 of 4, which has 2 Hf at 2.12 to 2.24 Å and 2 Zr at 2.15 to 2.26 Å in the perfect crystal."}, "primitive_cell_Å": ["0.0000 5.0511 0.0000", "-0.0077 0.0000 5.0781", "5.2654 0.0000 -0.0080"], "supercell_matrix": [[-2, 1, -1], [1, -2, -1], [-1, -2, 1]], "nearest_image_Å": 12.5}, "run_times": ["r²SCAN relaxation in VASP, with core levels and a triplet's single point, 2 runs (144 atoms): 993 to 1,849 s each on 16 vCPUs (AMD EPYC, Intel Xeon).", "r²SCAN relaxation of the perfect cell in VASP, with core levels (144 atoms): 748 s on 16 vCPUs (AMD EPYC).", "r²SCAN single point in VASP, and its Bader charges in critic2, 3 runs (144 atoms): 243 to 341 s each on 16 vCPUs (AMD EPYC, Intel Xeon).", "r²SCAN single points without a core hole and with each, in VASP, from a semilocal warm-up, 4 runs (144 atoms): 438 to 1,349 s each on 16 vCPUs (AMD EPYC, Intel Xeon).", "HSE06 single point without a core hole, in VASP, from a semilocal warm-up, 3 runs (144 atoms): 1,276 to 1,784 s each on 16 vCPUs (AMD EPYC).", "HSE06 single point with a core hole, in VASP, from a semilocal warm-up, 9 runs (144 atoms): 953 to 2,145 s each on 16 vCPUs (AMD EPYC, Intel Xeon).", "PBEsol single points without a core hole and with each, in VASP, from a semilocal warm-up, 4 runs (144 atoms): 208 to 923 s each on 16 vCPUs (AMD EPYC).", "PBEsol single point without a core hole, in VASP, from a semilocal warm-up (144 atoms): 122 s on 16 vCPUs (AMD EPYC)."]}